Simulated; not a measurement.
{"formula": "Ag2MgF4", "space_group": "Cmmm", "property": "effective masses", "method": {"name": "r²SCAN without spin–orbit coupling or phonons, as the bare bands' conductivity masses, averaged over each edge's carriers at 300 K", "program": "The DFT code and BoltzTraP2 26.3.1"}, "notes": ["A carrier's mass is the harmonic mean over directions.", "The distance to the next band is the least at one k-point, among the states within 0.1 eV of the edge.", "Values are capped at 50 mₑ. A heavier mass is only rough, and the interpolation's noise can make it far too light.", "Coordinates of k are in the reciprocal axes of the conventional cell.", "The remaining notes are on the crystal's structure and ground state.", "r²SCAN puts Cu's and Ag's filled d levels too high, so such a compound's gap is typically 1 to 2 eV too narrow, and can close."], "caution": "Some of these results are doubtful; see the notes after them.", "structure": {"cell": {"a": 5.243, "b": 11.426, "c": 3.048}, "sites": [["Ag", "4i", 0, 0.173, 0], ["Mg", "2c", 0.5, 0, 0.5], ["F", "4g", 0.2537, 0, 0], ["F", "4j", 0, 0.3293, 0.5]], "relaxed_in": "r²SCAN", "starting_structure": "a calculated one from the Alexandria database"}, "values": {"electron_mass_mₑ": 0.56, "electron_masses_by_direction_mₑ": {"along b": 0.49, "along c": 0.58, "along a": 0.61}, "electron_density_of_states_mass_mₑ": 0.55, "effective_density_of_conduction_states_at_300_K_per_cm3": 1e+19, "conduction_bottom_at": "Γ", "distance_to_the_next_conduction_band_eV": 3.85, "hole_mass_mₑ": 5.4, "hole_masses_by_direction_mₑ": {"along b": 2.6, "along a": 6.3, "along c": "over 50"}, "hole_density_of_states_mass_mₑ": 13, "effective_density_of_valence_states_at_300_K_per_cm3": 1.2e+21, "valence_top_at": "zone-boundary point k = (0, 1, 0.5)", "distance_to_the_next_valence_band_eV": 0.02}, "ground_state": {"method": "r²SCAN", "program": "dft", "energy_above_hull_meV_per_atom": 41, "magnetic_order": "none"}, "notes_on_the_results": {"notes": ["Holes, whose edge lies at the zone-boundary point k = (0, 1, 0.5): 2.61 mₑ along b, 6.27 along a and over 66 along c, with a harmonic mean of 5.38. Their density-of-states mass, with all bands and valleys, is 12.9 mₑ. At the edge's own wavevector, the next band lies 0.23 eV lower. Among the states within 0.1 eV of the edge, that vertical distance falls to about 0.02 eV.", "The gap of these bands, 1.82 eV, is well under HSE06's with spin–orbit coupling, 3.14, so their edges may be other states than the real ones, or have other shapes."], "on_the_method": {"known_error": "We have no test on bands as narrow as its holes', whose masses depend strongly on the functional, and whose real carriers often hop as small polarons."}}, "run_times": {"this_property": ["r²SCAN single point with band energies, 6 runs (7 atoms, 96 k-points): from 6 s (bands at 1 k-point) to 18 s (bands at 320 k-points) on 4 vCPUs (AMD EPYC), summing to 65 s.", "BoltzTraP2, band interpolation and Boltzmann transport (7 atoms, 5 bands, 493 irreducible k-points): 13 s on 4 vCPUs (AMD EPYC).", "Together these used 5.2 vCPU-minutes."]}}